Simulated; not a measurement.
{"formula": "HfGaGe", "space_group": "Cmcm", "property": "electric field gradients and quadrupole couplings", "method": {"name": "r²SCAN", "program": "dft", "known_error": "In our tests on 74 crystals, 83 quadrupole couplings of various elements lay typically 10% from the measured ones, and within 25% four times in five, though small ones can be far off."}, "notes": ["The gradients are for atoms at rest. Vzz is the tensor's principal value of largest size. A coupling is the size of eQVzz/h, for the isotope's tabulated quadrupole moment Q (Stone, IAEA, INDC(NDS)-0833, 2021).", "Spin–orbit coupling is left out, which can move the gradients at and beside Hf. In our tests it moved some heavy elements' by next to nothing, and Bi's in Bi₂Se₃ by over half."], "caution": "Some of these results are doubtful; see the notes after them.", "values": {"sites": {"Hf": {"Vzz_1e21_V_per_m2": -0.88, "asymmetry": 0.06, "isotope": "177Hf", "quadrupole_coupling_size_MHz": 71.8, "highest_NQR_line_MHz": 15.4}, "Ga": {"Vzz_1e21_V_per_m2": -3.02, "asymmetry": 0.37, "Vzz_axis": "along b", "isotope": "69Ga", "quadrupole_coupling_size_MHz": 12.5, "highest_NQR_line_MHz": 6.39}, "Ge": {"Vzz_1e21_V_per_m2": 16.4, "asymmetry": 0.3, "isotope": "73Ge", "quadrupole_coupling_size_MHz": 77.6, "highest_NQR_line_MHz": 12.8}}}, "structure": {"cell": {"a": 3.807, "b": 14.707, "c": 3.783}, "sites": [["Hf", "4c", 0, 0.0968, 0.25], ["Ga", "4c", 0, 0.7518, 0.25], ["Ge", "4c", 0, 0.4329, 0.25]], "relaxed_in": "r²SCAN", "starting_structure": "a calculated one from the Alexandria database"}, "ground_state": {"method": "r²SCAN", "program": "dft", "energy_above_hull_meV_per_atom": 19, "magnetic_order": "none"}, "notes_on_the_results": {"notes": ["By Löwdin's projections, Ga's p orbital along the axis of Vzz holds 0.79 electrons, and the two across it 0.68 each on average. These counts move charge from anions to cations, so they compare only between sites with like neighbours, and to about 0.03 electron. In our tests an imbalance of under 0.2 electron followed the gradient poorly.", "At Hf and Ge, a coarser mesh of k-points may change the gradient by up to a quarter, or by 0.04 × 10²¹ V/m² where it is small."]}, "run_times": {"this_property": ["r²SCAN single point with electric field gradients (6 atoms, 3,840 k-points): 27 s on 16 vCPUs (AMD EPYC).", "r²SCAN single point with electric field gradients (6 atoms, 1,728 k-points): 42 s on 4 vCPUs (AMD EPYC).", "r²SCAN single point (6 atoms, 880 k-points): 32 s on 4 vCPUs (AMD EPYC).", "Together these used 12 vCPU-minutes."]}}